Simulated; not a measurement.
{"film": "amorphous SiO₂ with one OH group to six Si", "guest": "Zn", "charge": "0", "method": "Plane-wave PAW DFT in our DFT code, at Γ, in fixed periodic cells with one added atom of the guest. Many starts were proposed by a learned potential, and r²SCAN found every structure here, with a cutoff of 330 eV, coarse grids and a held total spin. Energies are single points at those structures, with a free spin and the program's search for lower electronic states, in r²SCAN, r²SCAN+rVV10 and PBEsol at 570 eV, and in HSE06 and DD-PBE0 at 510 eV. (The cutoffs are smooth, and the program's warnings quote their upper ends, 10% higher.) Another method may prefer another site, spin or path than r²SCAN's. DD-PBE0 is PBE0 with 1/ε∞ of exact exchange, here 0.47. A full shell with a wide gap was tested for a magnetic state only in r²SCAN. There is no spin–orbit coupling, and no thermal or zero-point term. A cell's highest filled and lowest empty Kohn–Sham levels are given where they lie at the guest, shifted for its images, which can put them outside the gap.", "cells": "The film is modelled by 5 periodic cells, with no surface, which were chosen from 12 for a low energy and a wide gap. Each was built from chosen groups, with no dangling bond, by Wooten, Winer and Weaire's bond switching on our own rough springs, at a chosen 2.15 g/cm³, so its chemistry is assumed, and a deposited film has more defects. The learned potential PET-MAD-S 1.6 then relaxed each, with or without a brief anneal, and kept whichever of 60 or more local disturbances lowered it, and r²SCAN+rVV10 relaxed it to zero stress. This record uses 3 of them.", "check_against_measurements": "This film and charge haven't been checked. In the method's main check, which it missed, singly charged ions' barriers in SiO₂ and As₂Se₃ were about a quarter too low. Six looser comparisons were from 56% too low to 31% too high, and four disputed or doubtful measurements were missed by factors of 2 to 9.", "known_errors": "Cells' barriers scatter by a median 21% of their mean. A missed chain leaves a barrier too high, and a missed site too low. Searched twice as hard from another seed, 11 barriers under 2.8 eV moved by a mean of 7% (37% at worst). Higher ones are usually too high: 11 moved by a mean of 12% (39% at worst), mostly downwards. The RPA, at r²SCAN's structures, differed from 113 full shells' barriers by a mean of 4%, and VASP's r²SCAN from 14 barriers by 1%. In cells four times as large, 9 barriers at charge +1 moved by a mean of 1.4%, and 3 other saddles weren't found again. Real films have rarer and deeper traps, and other defects, than a few small cells do.", "film_alone": {"atoms_in_a_cell": {"Si": 36, "O": 75, "H": 6}, "density_g_per_cm3": 2.2, "r²SCAN_permittivity_at_Γ_as_a_median_of_three_cells": {"static": 3.94, "optical": 2.13}, "gap_at_Γ_eV": {"r²SCAN": 6.36, "r²SCAN+rVV10": 6.23, "PBEsol": 5.64, "HSE06": 7.5, "DD-PBE0": 10.59}}, "definitions": "A cell's barrier is the highest top on the lowest chain of hops found that takes the guest from its lowest site to a site at least 10 Å away, and counts from the lowest site. The search, in r²SCAN, pulled the guest from the low sites in many directions, ran elastic bands between some of them, converged the saddles that mattered, and relaxed to both sides of each. The other methods were run only at the first site and r²SCAN's one or two highest tops, so they can miss their own highest. It's that atom's own barrier, with no field and no other defect. The charge is the whole cell's, and the barrier has no correction for its images. The film's strain energy is that of its atoms as they stand, with the guest taken away, over the untouched film. Its lasting change compares the last site with the first, each emptied and relaxed. Two of the film's atoms count as bonded up to 0.33 Å over their covalent radii's sum, unless both are Si, Ge, B or P and they share two or more N, O or C neighbours. A bond is listed as broken or made only if their distance also changes by over 0.5 Å, and a metal's contacts with metals, Si or Ge aren't listed.", "this_charge's_mean_energy_over_the_stablest_at_mid-gap_eV": {"r²SCAN": 0.0, "HSE06": 0.0}, "mean_barrier_eV": {"r²SCAN": 2.36, "r²SCAN+rVV10": 2.33, "PBEsol": 1.95, "HSE06": 2.39, "DD-PBE0": 2.59}, "methods_spread_percent_of_r²SCAN's": 27, "methods_agree_on_the_cells'_order": true, "rates": {"about": "log₁₀ of the rate a second of such a move, from each method's mean barrier, with an assumed prefactor of 10¹³ a second, no field, and the film and the charge unchanged. An error of 0.2 eV is 1.5 powers of ten at 400 °C.", "100 °C": {"r²SCAN": -18.9, "r²SCAN+rVV10": -18.5, "PBEsol": -13.3, "HSE06": -19.3, "DD-PBE0": -22.0, "r²SCAN's_slowest_and_fastest_cells": [-22.4, -15.7]}, "400 °C": {"r²SCAN": -4.7, "r²SCAN+rVV10": -4.4, "PBEsol": -1.6, "HSE06": -4.9, "DD-PBE0": -6.4, "r²SCAN's_slowest_and_fastest_cells": [-6.6, -2.9]}}, "by_cell": {"cell 1": {"search": "3 paths that a learned potential proposed, 238 pulls (20 of them drawing together atoms of the film that had lost a bond) and 13 bands met 107 sites and 20 converged saddles, in 11,078 force calls, of which the last 4,316 gained little or nothing.", "barrier_eV": {"r²SCAN": 2.13, "r²SCAN+rVV10": 2.11, "PBEsol": 1.68, "HSE06": 2.16, "DD-PBE0": 2.46}, "r²SCAN": {"lowest_site": {"film's_bonds_changed": {"broken": {"O–H": 1}}, "neighbours_Å": "H 1.49, O 1.82, O 2.28", "guest's_Bader_charge_e": 1.04, "cell's_moment_μB": 0, "highest_filled_level": {"over_the_film's_valence_edge_eV": 0.94, "share_on_the_guest": 0.22}, "film's_strain_energy_eV": 5.81, "atoms_within_3.6_Å_of_the_guest_xyz": "H -1.07 0.22 -1.01; O 1.49 0.27 1.01; O -0.67 -1.52 1.55; H -0.28 -1.04 2.31; O 1.10 -2.11 -1.34; O -2.42 0.85 1.79; Si 2.71 -0.57 1.56; O 0.66 3.06 -1.16; H -2.35 1.82 1.87; O 2.93 -1.89 0.59; Si 2.71 -2.03 -1.01; O -1.44 -2.83 -1.58; Si -2.14 -2.16 1.92"}, "highest_top": {"distance_from_the_lowest_site_Å": 1.9, "film's_bonds_changed_since_then": "none", "neighbours_Å": "H 1.66, O 2.33, O 2.34", "guest's_Bader_charge_e": 0.58, "cell's_moment_μB": 0, "highest_filled_level": {"over_the_film's_valence_edge_eV": 2.71, "share_on_the_guest": 0.37}, "film's_strain_energy_eV": 3.14, "atoms_within_3.6_Å_of_the_guest_xyz": "H 1.63 -0.30 0.10; O -1.86 -0.19 1.39; O 0.17 -2.28 0.51; H 1.16 -2.07 0.70; O -2.38 -0.69 -0.93; O 2.43 -1.31 0.68; O -0.09 2.63 1.24; H -1.91 -0.12 2.36; O -0.37 2.75 -1.36; Si -2.79 -1.23 0.54; O 1.86 1.15 2.35; O 0.91 -1.18 3.12; Si 1.44 2.59 1.79; Si -0.90 -3.19 1.27"}, "hops": [{"top_eV": 0.46, "neighbours_at_the_top_Å": "H 1.49, O 2.00, O 2.01, H 2.01", "next_site_eV": 0.23, "neighbours_there_Å": "H 1.49, O 1.84, O 2.26", "guest_moves_Å": 0.6, "film's_largest_move_Å": 1.0}, {"top_eV": 0.68, "top_is": "the highest point of a pull or a band, as no saddle converged", "neighbours_at_the_top_Å": "H 1.49, O 1.87, O 2.31", "next_site_eV": -0.01, "neighbours_there_Å": "H 1.49, O 1.82, O 2.29", "guest_moves_Å": 0.6, "film's_largest_move_Å": 1.0}, {"top_eV": 0.46, "neighbours_at_the_top_Å": "H 1.49, O 1.99, O 2.02, H 2.02", "next_site_eV": 0.2, "neighbours_there_Å": "H 1.48, O 1.82, O 2.23", "guest_moves_Å": 0.7, "film's_largest_move_Å": 2.1, "lesser_sites_passed": 1}, {"top_eV": 2.13, "neighbours_at_the_top_Å": "H 1.66, O 2.33, O 2.34", "next_site_eV": 0.85, "neighbours_there_Å": "none (the nearest is O at 3.24)", "guest_moves_Å": 4.0, "film's_largest_move_Å": 3.4, "lesser_sites_passed": 4}, {"top_eV": 1.34, "neighbours_at_the_top_Å": "none (the nearest is O at 2.69)", "next_site_eV": 1.02, "neighbours_there_Å": "none (the nearest is O at 2.90)", "guest_moves_Å": 8.3, "film's_largest_move_Å": 0.1, "lesser_sites_passed": 1}], "film's_bonds_changed_at_the_end": {"made": {"O–H": 1}}, "lasting_change_in_the_film_eV": -0.14}}, "cell 2": {"search": "110 pulls and 1 bands met 67 sites and 8 converged saddles, in 5,115 force calls, of which the last 3,873 gained little or nothing.", "barrier_eV": {"r²SCAN+rVV10": 2.58, "PBEsol": 2.32, "HSE06": 2.73, "DD-PBE0": 2.81}, "r²SCAN": {"lowest_site": {"film's_bonds_changed": {"broken": {"O–H": 1}}, "neighbours_Å": "H 1.48, O 1.77", "guest's_Bader_charge_e": 0.98, "cell's_moment_μB": 0, "highest_filled_level": {"over_the_film's_valence_edge_eV": 0.32, "share_on_the_guest": 0.06}, "film's_strain_energy_eV": 5.61, "atoms_within_3.6_Å_of_the_guest_xyz": "H -0.66 1.31 0.22; O 0.84 -1.53 -0.32; O -1.41 -1.77 1.90; Si 1.09 -3.01 0.21; O -2.35 -2.56 -0.53"}, "highest_top": {"distance_from_the_lowest_site_Å": 8.0, "film's_bonds_changed_since_then": {"broken": {"O–H": 1}, "made": {"O–H": 1}}, "neighbours_Å": "H 1.50, O 2.16, O 2.27, O 2.37", "guest's_Bader_charge_e": 1.02, "cell's_moment_μB": 0, "lowest_empty_level": {"over_the_film's_valence_edge_eV": 5.59, "share_on_the_guest": 0.38}, "film's_strain_energy_eV": 7.01, "atoms_within_3.6_Å_of_the_guest_xyz": "H 0.32 -1.28 -0.72; O -1.96 0.27 0.87; O -1.01 1.88 -0.77; O 2.08 1.07 -0.31; O 2.13 -0.79 1.42; Si -2.42 1.08 -0.50; H -2.13 0.54 1.81; Si 2.97 -0.24 0.16; O -2.54 -0.04 -1.64; O 1.17 2.64 1.51; Si 1.95 2.66 0.10; O 3.02 -1.36 -1.00; O -1.70 -2.59 -1.60"}, "hops": [{"top_eV": 2.39, "top_is": "the highest point of a pull or a band, as no saddle converged", "neighbours_at_the_top_Å": "H 1.48, O 1.92, O 2.40", "next_site_eV": 0.13, "neighbours_there_Å": "H 1.48, O 1.80", "guest_moves_Å": 4.2, "film's_largest_move_Å": 5.2}, {"top_eV": 2.22, "neighbours_at_the_top_Å": "H 1.50, O 1.97, O 2.37", "next_site_eV": 1.69, "neighbours_there_Å": "H 1.50, O 2.04, O 2.08", "guest_moves_Å": 6.1, "film's_largest_move_Å": 6.6, "lesser_sites_passed": 2}, {"neighbours_at_the_top_Å": "H 1.50, O 2.16, O 2.27, O 2.37", "next_site_eV": 2.19, "neighbours_there_Å": "H 1.49, O 1.98, O 2.27", "guest_moves_Å": 6.2, "film's_largest_move_Å": 6.5, "lesser_sites_passed": 2}], "film's_bonds_changed_at_the_end": {"made": {"O–H": 1}}, "lasting_change_in_the_film_eV": 2.87}}, "cell 3": {"search": "4 paths that a learned potential proposed, 250 pulls (3 of them drawing together atoms of the film that had lost a bond) and 12 bands met 94 sites and 28 converged saddles, in 10,598 force calls, of which the last 4,000 gained little or nothing.", "barrier_eV": {"r²SCAN": 2.34, "r²SCAN+rVV10": 2.31, "PBEsol": 1.84, "HSE06": 2.27, "DD-PBE0": 2.51}, "r²SCAN": {"lowest_site": {"film's_bonds_changed": {"broken": {"O–H": 1}}, "neighbours_Å": "H 1.48, O 1.79", "guest's_Bader_charge_e": 1.01, "cell's_moment_μB": 0, "highest_filled_level": {"over_the_film's_valence_edge_eV": 0.4, "share_on_the_guest": 0.07}, "film's_strain_energy_eV": 5.66, "atoms_within_3.6_Å_of_the_guest_xyz": "H 0.82 1.06 -0.62; O -1.07 -1.23 0.73; O -0.75 -0.94 -2.51; O 0.85 -2.60 -1.36; Si -1.28 -1.69 2.23; O 2.23 0.07 2.39; O 2.97 -1.20 -0.78; O -2.73 1.90 0.10; O -0.73 -0.54 3.25; O -2.19 1.21 -2.31; Si -0.22 -2.46 -2.57"}, "highest_top": {"distance_from_the_lowest_site_Å": 6.2, "film's_bonds_changed_since_then": {"made": {"O–H": 1}}, "neighbours_Å": "O 2.34, O 2.47", "guest's_Bader_charge_e": 0.19, "cell's_moment_μB": 0, "highest_filled_level": {"over_the_film's_valence_edge_eV": 3.2, "share_on_the_guest": 0.56}, "film's_strain_energy_eV": 0.5, "atoms_within_3.6_Å_of_the_guest_xyz": "H 1.51 0.68 -1.60; O -0.35 -1.72 -1.54; O -0.23 2.46 0.11; O 1.24 -1.10 2.22; O 1.26 1.59 2.09; Si 0.79 0.29 2.93; O 0.41 -3.10 0.57; Si -1.79 -1.39 -2.24; Si 0.95 2.87 1.16; O 2.25 1.09 -2.10; Si 0.36 -3.11 -1.05; O -1.79 0.13 -2.78; O -0.81 0.28 3.25; Si 0.85 -2.67 2.08; Si -1.69 3.05 -0.30; O -2.97 -1.53 -1.14"}, "hops": [{"top_eV": 2.21, "neighbours_at_the_top_Å": "H 1.54, O 2.00", "next_site_eV": 1.05, "neighbours_there_Å": "none (the nearest is H at 2.74)", "guest_moves_Å": 1.0, "film's_largest_move_Å": 3.1, "lesser_sites_passed": 2}, {"top_eV": 1.52, "neighbours_at_the_top_Å": "none (the nearest is O at 2.53)", "next_site_eV": 0.98, "neighbours_there_Å": "none (the nearest is O at 3.13)", "guest_moves_Å": 6.3, "film's_largest_move_Å": 0.2}, {"top_eV": 1.58, "neighbours_at_the_top_Å": "none (the nearest is O at 2.52)", "next_site_eV": 1.06, "neighbours_there_Å": "none (the nearest is H at 2.24)", "guest_moves_Å": 6.3, "film's_largest_move_Å": 0.6, "lesser_sites_passed": 1}, {"top_eV": 2.27, "neighbours_at_the_top_Å": "O 2.29", "next_site_eV": 2.02, "neighbours_there_Å": "O 2.44", "guest_moves_Å": 6.6, "film's_largest_move_Å": 1.6, "lesser_sites_passed": 4}, {"top_eV": 2.34, "neighbours_at_the_top_Å": "O 2.34, O 2.47", "next_site_eV": 1.16, "neighbours_there_Å": "none (the nearest is O at 3.03)", "guest_moves_Å": 6.0, "film's_largest_move_Å": 1.4, "lesser_sites_passed": 4}, {"top_eV": 1.56, "neighbours_at_the_top_Å": "none (the nearest is O at 2.63)", "next_site_eV": 1.08, "neighbours_there_Å": "none (the nearest is O at 2.87)", "guest_moves_Å": 4.8, "film's_largest_move_Å": 0.2}], "film's_bonds_changed_at_the_end": {"made": {"O–H": 1}}, "lasting_change_in_the_film_eV": 0.0}}}, "doubts": ["Some of these results are doubtful; see the notes after them."], "notes_on_the_results": {"doubts": ["In cell 2 the guest leaves the film damaged, so a lower way probably exists, which may be a collective one."]}, "run_times": ["further relaxations at one charge, in r²SCAN at the searches' cutoff, in our DFT code, 3 runs (118 atoms): 937 to 2,621 s each on 8 vCPUs (AMD EPYC, Intel Xeon).", "a stretch of the search for hops, in r²SCAN at the searches' cutoff, in our DFT code, 7 runs (118 atoms): 1,162 to 7,661 s each on 16 vCPUs (AMD EPYC, Intel Xeon).", "searches for saddles and their ends with a learned potential, and not DFT, 4 runs (118 atoms): 646 to 759 s each on one shared H100.", "saddles from proposed paths, in r²SCAN at the searches' cutoff, in our DFT code, 2 runs (118 atoms): 551 to 627 s each on 8 vCPUs (AMD EPYC).", "bands that could complete a lower chain, in r²SCAN at the searches' cutoff, in our DFT code, 2 runs (118 atoms): 31 to 68 s each on one H100.", "single points in r²SCAN, with the search for lower states, in our DFT code, 10 runs (117 to 118 atoms): 83 to 1,592 s each on 8 vCPUs (AMD EPYC, AMD EPYC 9755, Intel Xeon).", "single points in r²SCAN, then r²SCAN+rVV10, then PBEsol, with the search for lower states, in our DFT code, 7 runs (118 atoms): 63 to 167 s each on 8 vCPUs (AMD EPYC, Intel Xeon).", "single points in HSE06, then DD-PBE0, with the search for lower states, in our DFT code, 7 runs (118 atoms): 16 to 27 s each on one H100.", "relaxations of the film with the guest taken out, in r²SCAN at the searches' cutoff, in our DFT code, 3 runs (117 atoms): 292 to 927 s each on 4 vCPUs (AMD EPYC, AMD EPYC 9755, Intel Xeon)."]}